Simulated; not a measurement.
{"formula": "CaGe2O5", "space_group": "C2/c", "property": "quasiparticle band gap", "method": {"name": "G₀W₀ from r²SCAN, without phonons or spin–orbit coupling, but for the values that name the coupling", "program": "dft", "known_error": "In our tests on 25 oxides such as SnO₂, CaO and LaAlO₃, G₀W₀ from r²SCAN missed 12 measured band gaps by 0.4 eV on average, either way, and lay 0.3 above 13 edges of absorption."}, "notes": ["For the gap with spin–orbit coupling, each band edge is moved as the coupling moves it in r²SCAN.", "Excitons absorb light below this gap: by some tens of meV in a covalent semiconductor, by up to several tenths of an eV in an oxide, and by 1 to 4 eV where molecular ions or separate groups, such as NO₂⁻ or VO₄³⁻, hold them.", "The DFT code gives the quasiparticle levels, and our own scripts extrapolate them in plane waves and k-points and interpolate them onto a denser mesh of k-points.", "Coordinates of k are in the reciprocal axes of the conventional cell.", "The remaining notes are on the crystal's structure and ground state.", "A measured crystal that otherwise matches it is reported with a distortion to a lower symmetry, which the calculated one lacks."], "caution": "Some of these results are doubtful; see the notes after them.", "structure": {"cell": {"a": 6.558, "b": 8.786, "c": 6.887, "beta": 113.21}, "sites": [["Ca", "4e", 0, 0.3291, 0.25], ["Ge", "4a", 0, 0, 0], ["Ge", "4e", 0, 0.685, 0.25], ["O", "4e", 0, 0.0689, 0.25], ["O", "8f", 0.1055, 0.202, 0.6017], ["O", "8f", 0.1934, 0.44, 0.9267]], "relaxed_in": "r²SCAN", "starting_structure": "a calculated one from the Materials Project"}, "values": {"band_gap_eV": 5.49, "gap_type": "indirect, but nearly direct", "valence_top_at": "near k = (0.33, 0.04, −0.2)", "conduction_bottom_at": "Γ", "least_direct_gap_eV": 5.51, "least_direct_gap_at": "Γ", "numerical_error_eV": 0.07, "quasiparticle_weight_at_valence_top": 0.78, "quasiparticle_weight_at_conduction_bottom": 0.84, "gap_between_the_same_states_in_r²SCAN_eV": 3.47, "gap_between_the_same_states_with_bare_exchange_eV": 13.4, "band_gap_with_spin_orbit_eV": 5.49, "least_direct_gap_with_spin_orbit_eV": 5.51}, "ground_state": {"method": "r²SCAN", "program": "dft", "energy_above_hull_meV_per_atom": 0, "band_gap_eV": 3.47, "magnetic_order": "none"}, "notes_on_the_results": {"notes": ["Other k-points, in another valley or along a flat band, lie so near an edge in energy that whether the gap is direct is too close to tell. Taken at face value, the valence band is 0.02 eV lower at Γ than at a point near k = (0.33, 0.04, −0.2).", "On 30 k-points, with the screening and the empty bands cut off at 100 eV, G₀W₀'s gap is an unconverged 5.23 eV. Extrapolating the mesh, from 18 and 30 points, changes that by −0.01 eV. Extrapolating the basis, by runs with harder PAW files and cutoffs of up to 260 eV on a coarser mesh, and by a remainder that is fitted to higher cutoffs in small cells, changes it by +0.27 eV. An edge lies between the mesh's points, where the correction is interpolated. The numerical error is about ±0.07 eV, mostly from the basis.", "Spin–orbit coupling changes r²SCAN's gap by under 0.02 eV."]}, "run_times": {"this_property": ["G₀W₀@r²SCAN quasiparticle energies with their ground state, 4 runs (16 atoms): from 8 s (3 k-points, 482 bands, 100 eV screening cutoff) to 30 s (3 k-points, 514 bands, 105 eV screening cutoff) on 4 vCPUs (AMD EPYC), summing to 89 s.", "G₀W₀@r²SCAN quasiparticle energies with their ground state, 2 runs (16 atoms): 15 s (30 k-points, 482 bands, 100 eV screening cutoff) and 25 s (3 k-points, 1,804 bands, 260 eV screening cutoff) on 16 vCPUs (AMD EPYC).", "r²SCAN single point with band energies, 2 runs (16 atoms, 48 k-points): 7 s (bands at 2 k-points) and 11 s (bands at 15 k-points) on 4 vCPUs (AMD EPYC).", "r²SCAN+SOC single point with band energies (16 atoms, 48 k-points, with a search for the band edges over many further k-points): 13 s on 16 vCPUs (AMD EPYC).", "Together these used 21 vCPU-minutes."]}}